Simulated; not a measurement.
{"formula": "InSbSe3", "space_group": "Cmc2_1", "property": "orbital make-up of the electronic states", "method": {"name": "r²SCAN+rVV10, with Löwdin's projections of the states", "program": "our DFT code", "known_error": "In our tests on 61 crystals, our DFT code and VASP agreed within 0.05 eV on a centre and 1 point on a share nine times in ten, but another choice of orbitals often changes a share by 10 to 60% of itself, and typically moves a centre by 0.1 eV, or by 0.3 for an early metal's d and 0.7 for a metal's p."}, "notes": ["Our DFT code projects the states on free atoms' orbitals, made orthogonal by Löwdin's method, and our own script averages over energy, so counts and shares are approximate.", "A shell's centre is the mean energy of the middle 80% of its filled states, over all its element's atoms, and its marks are the means around their 10% and 90% points. Its count includes its share of the bonds, so a formally empty shell has one too.", "Energies are from the valence-band top, and states are counted down to −17 eV. A shell may have gaps between its marks, so its centre is a mean and needn't be a level. Weight in a distant band can pull a mark far out, and the centre too.", "The shares of the highest filled and the lowest empty state are means over any states that are degenerate with them. Those within 0.3 eV can differ, since a flatter band nearby can outweigh that state.", "The rest of the states lies in shells that aren't named, such as most elements' outer s, or in no orbital, as between the atoms.", "These states are calculated without spin–orbit coupling, which would split In 5p, Sb 5p and Se 4p."], "caution": "The crystal's structure or ground state is in some doubt; see the notes after the results.", "structure": {"cell": {"a": 3.953, "b": 19.818, "c": 6.822}, "sites": [["In", "4a", 0, 0.1587, 0], ["Sb", "4a", 0, 0.3515, 0.0042], ["Se", "4a", 0, 0.0749, 0.6716], ["Se", "4a", 0, 0.2541, 0.3499], ["Se", "4a", 0, 0.4169, 0.6603]], "relaxed_in": "r²SCAN+rVV10", "starting_structure": "a calculated one from the Alexandria database"}, "values": {"filled_shells": {"In 5s": {"electrons_per_atom": 1.1, "centre_eV": -6.2, "lower_mark_eV": -11.7, "upper_mark_eV": -3.3}, "In 5p": {"electrons_per_atom": 1.6, "centre_eV": null, "lower_mark_eV": null, "upper_mark_eV": -2.0}, "Sb 5s": {"electrons_per_atom": 1.9, "centre_eV": -8.54, "lower_mark_eV": -13.1, "upper_mark_eV": -1.1}, "Sb 5p": {"electrons_per_atom": 2.5, "centre_eV": null, "lower_mark_eV": null, "upper_mark_eV": -2.2}, "Se 4p": {"electrons_per_atom": 4.5, "centre_eV": -2.99, "lower_mark_eV": -6.0, "upper_mark_eV": -1.2}}, "shares_within_0.3_eV_of_the_valence_band_top_percent": {"Se 4p": 70, "Sb 5s": 21, "Sb 5p": 4, "In 5p": 2, "In 5s": 1, "the rest": 3}, "shares_within_0.3_eV_of_the_conduction_band_bottom_percent": {"Se 4p": 40, "In 5s": 35, "Sb 5p": 9, "In 5p": 4, "the rest": 11}, "shares_of_the_highest_filled_state_percent": {"Se 4p": 73, "Sb 5s": 22, "Sb 5p": 2, "In 5p": 1, "the rest": 2}, "shares_of_the_lowest_empty_state_percent": {"Se 4p": 36, "In 5s": 36, "Sb 5p": 11, "In 5p": 4, "the rest": 12}}, "ground_state": {"method": "r²SCAN+rVV10", "program": "our DFT code", "energy_above_hull_meV_per_atom": 22, "magnetic_order": "none"}, "notes_on_the_results": {"notes": ["Part of In 5p lies far down, among the s bands, which pull its lower mark down to −13.8 eV, and can pull its centre too, which comes out at −6.33 eV, so neither is given as a value.", "Part of Sb 5p lies far down, among the s bands, which pull its lower mark down to −11.5 eV, and can pull its centre too, which comes out at −4.61 eV, so neither is given as a value.", "The remaining notes are on the crystal's structure and ground state.", "The crystal lies 22 meV per atom above another structure of this formula, one from the Materials Project in space group Pnma.", "In r²SCAN+rVV10, a gap as narrow as this crystal's is often half the real one, or less."]}, "run_times": {"this_property": ["Our DFT code, r²SCAN+rVV10 single point with density of states (10 atoms, 320 k-points, 1,568-point k-mesh for the density of states): 81 s on 16 vCPUs (AMD EPYC)."]}}